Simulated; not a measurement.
{"formula": "Ba2ZnTeO6", "space_group": "Fm-3m", "property": "shifts of the vibrations at Γ with pressure", "method": {"name": "harmonic modes at Γ, from force constants by perturbation theory in r²SCAN, in cells with 2% less and more volume, with the shape and atoms relaxed", "program": "The DFT code, with our own scripts for the modes and their slopes", "known_error": "In our tests on 14 insulators without moments, half of 62 measured slopes, all under 10 cm⁻¹ per GPa, were met within 0.4, and nine in ten within 1.1."}, "notes": ["A Grüneisen parameter is −d ln ν/d ln V, and a slope is that times the frequency over the bulk modulus, both at zero pressure and 0 K.", "In our tests, two codes' Grüneisen parameters differed by up to 0.15 for lines above 170 cm⁻¹, and mostly by up to 0.4 for those from 90 to 150, and none under 90 was compared. For a line near 90 cm⁻¹ that pressure softens fast, they were −5.9 and −4.4.", "Polar modes are taken at their transverse frequencies.", "The values leave out spin–orbit coupling.", "The remaining notes are on the crystal's structure and ground state.", "The gap of an oxide of Zn, Cd, In or tetravalent Sn in r²SCAN is often half the real one."], "structure": {"cell": {"a": 8.148}, "sites": [["Ba", "8c", 0.25, 0.25, 0.25], ["Zn", "4a", 0, 0, 0], ["Te", "4b", 0.5, 0.5, 0.5], ["O", "24e", 0.2617, 0, 0]], "relaxed_in": "r²SCAN", "starting_structure": "a calculated one from the Materials Project"}, "values": {"highest_mode_slope_cm-1_per_GPa": 6.4, "highest_mode_gruneisen_parameter": 1.21, "least_gruneisen_parameter_of_modes_from_50_cm-1": 0.63, "modes": [{"frequency_cm-1": 125, "symmetry": "T2g", "allowed_in": "Raman", "gruneisen_parameter": 1.9, "slope_cm-1_per_GPa": 1.8, "kinetic_energy_and_motion": "Ba 100%"}, {"frequency_cm-1": 131, "symmetry": "T1g", "allowed_in": "neither Raman nor infrared", "gruneisen_parameter": 2.8, "slope_cm-1_per_GPa": 2.7, "kinetic_energy_and_motion": "O 100%"}, {"frequency_cm-1": 143, "symmetry": "T1u", "allowed_in": "infrared", "gruneisen_parameter": 2.1, "slope_cm-1_per_GPa": 2.3, "kinetic_energy_and_motion": "Ba 46%, Zn 34%"}, {"frequency_cm-1": 162, "symmetry": "T1u", "allowed_in": "infrared", "gruneisen_parameter": 4.2, "slope_cm-1_per_GPa": 5.2, "kinetic_energy_and_motion": "Zn 52%, O 29%"}, {"frequency_cm-1": 272, "symmetry": "T2u", "allowed_in": "neither Raman nor infrared", "gruneisen_parameter": 1.1, "slope_cm-1_per_GPa": 2.3, "kinetic_energy_and_motion": "O 100%"}, {"frequency_cm-1": 353, "symmetry": "T1u", "allowed_in": "infrared", "gruneisen_parameter": 0.63, "slope_cm-1_per_GPa": 1.7, "kinetic_energy_and_motion": "O 59%, Te 39%"}, {"frequency_cm-1": 387, "symmetry": "T2g", "allowed_in": "Raman", "gruneisen_parameter": 0.81, "slope_cm-1_per_GPa": 2.4, "kinetic_energy_and_motion": "O 100%"}, {"frequency_cm-1": 480, "symmetry": "Eg", "allowed_in": "Raman", "gruneisen_parameter": 2.1, "slope_cm-1_per_GPa": 7.6, "kinetic_energy_and_motion": "O 100%; stretches Te–O"}, {"frequency_cm-1": 594, "symmetry": "T1u", "allowed_in": "infrared", "gruneisen_parameter": 1.62, "slope_cm-1_per_GPa": 7.3, "kinetic_energy_and_motion": "O 90%; stretches Te–O"}, {"frequency_cm-1": 697, "symmetry": "A1g", "allowed_in": "Raman", "gruneisen_parameter": 1.21, "slope_cm-1_per_GPa": 6.4, "kinetic_energy_and_motion": "O 100%; stretches Te–O"}], "bulk_modulus_GPa": 133}, "measured": ["Measured on Ba2ZnTeO6 (12-layer polytype, R-3m): bulk modulus 108 GPa (powder, synchrotron X-ray diffraction in a diamond anvil cell with neon)."], "ground_state": {"method": "r²SCAN", "program": "dft", "energy_above_hull_meV_per_atom": 0, "magnetic_order": "none"}, "notes_on_the_results": {"notes": ["A separate calculation of its harmonic spectrum, by frozen waves, found no imaginary mode at its own wavevectors."]}, "run_times": {"this_property": ["r²SCAN relaxation in a fixed cell, 3 runs (10 atoms, 7×7×7 k-mesh): from 8 s (1 step) to 11 s (3 steps) on 4 vCPUs (AMD EPYC), summing to 29 s.", "r²SCAN DFPT Γ-point phonons with their ground state, 3 runs (10 atoms, 5×5×5 k-mesh): 11 to 16 s each on 16 vCPUs (AMD EPYC), summing to 42 s.", "Together these used 13 vCPU-minutes."]}}